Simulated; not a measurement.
{"formula": "Cs2CaAt2Cl2", "space_group": "I4/mmm", "property": "effective masses", "method": {"name": "r²SCAN+rVV10 without spin–orbit coupling or phonons, as the bare bands' conductivity masses, averaged over each edge's carriers at 300 K", "program": "The DFT code and BoltzTraP2 26.3.1", "known_error": "Without spin–orbit coupling, masses in compounds of Tl, Pb, Bi, Po or At can be far off, and in our tests on two lead chalcogenides were about four times the measured ones or more."}, "notes": ["A carrier's mass is the harmonic mean over directions.", "The distance to the next band is the least at one k-point, among the states within 0.1 eV of the edge.", "Spin–orbit coupling on its heavy atoms can change the masses markedly.", "Spin–orbit coupling splits a degenerate valence top, and can make the holes' density-of-states mass lighter.", "The remaining notes are on the crystal's structure and ground state.", "Nearly all the compounds of At from which the hull is built are copies of like elements' compounds, so a missing competing phase is likelier than usual.", "Spin–orbit coupling, left out unless a result names it, is strong in At. In our r²SCAN tests it raised four astatides' formation energies by 0.2 eV per At atom, lowered KAtF₄'s by as much, and narrowed the astatides' gaps by up to 0.9 eV.", "The gap in r²SCAN+rVV10 is typically 20 to 30% too narrow, by our tests.", "With spin–orbit coupling a gap in r²SCAN+rVV10 is usually too narrow, so it needn't be nearer the real one than the gap without."], "structure": {"cell": {"a": 5.464, "c": 19.151}, "sites": [["Cs", "4e", 0, 0, 0.3718], ["Ca", "2a", 0, 0, 0], ["At", "4e", 0, 0, 0.1679], ["Cl", "4c", 0, 0.5, 0]], "relaxed_in": "r²SCAN+rVV10", "starting_structure": "a guess, made by putting other elements into another crystal's structure, with its cell estimated from like compounds, by learned potentials and a fit to DFT's volumes"}, "values": {"electron_mass_mₑ": 0.31, "electron_masses_by_direction_mₑ": {"in the ab plane": 0.32, "along c": 0.29}, "electron_density_of_states_mass_mₑ": 0.3, "effective_density_of_conduction_states_at_300_K_per_cm3": 4.2e+18, "conduction_bottom_at": "Γ", "distance_to_the_next_conduction_band_eV": 0.1, "hole_mass_mₑ": 1.9, "hole_masses_by_direction_mₑ": {"in the ab plane": 1.5, "along c": 4.2}, "hole_density_of_states_mass_mₑ": 3.3, "effective_density_of_valence_states_at_300_K_per_cm3": 1.5e+20, "valence_top_at": "Γ", "distance_to_the_next_valence_band_eV": 0.0}, "ground_state": {"method": "r²SCAN+rVV10", "program": "dft", "energy_above_hull_meV_per_atom": 0, "magnetic_order": "none"}, "notes_on_the_results": {"notes": ["Two bands meet at the valence top, to within 5 meV."]}, "run_times": {"this_property": ["r²SCAN+rVV10 single point with band energies, 2 runs (7 atoms, 36 k-points): 29 s (bands at 30 k-points) and 40 s (bands at 27 k-points) on 4 vCPUs (Intel Xeon).", "r²SCAN+rVV10 single point with band energies, 4 runs (7 atoms, 36 k-points): from 15 s to 35 s (both of those: bands at 320 k-points) on 16 vCPUs (Intel Xeon), summing to 95 s.", "BoltzTraP2, band interpolation and Boltzmann transport (7 atoms, 9 bands, 433 irreducible k-points): 12 s on 4 vCPUs (AMD EPYC).", "Together these used 31 vCPU-minutes."]}}